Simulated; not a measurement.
{"formula": "LaPdBi", "space_group": "F-43m", "property": "relaxed structure and ground state", "method": {"name": "RPBE", "program": "dft", "in_general": "The crystal is relaxed with density functional theory in a plane-wave PAW code, using RPBE, a GGA functional, with spin. DFT starts from a learned potential's guess (PET-MAD or PET-OMat) where that lies near the starting structure, and from the starting structure too where the guess goes far. A few collinear magnetic orders are tried wherever a moment survives, and the relaxation keeps the starting symmetry unless such an order lowers it. All this is at 0 K, for perfectly ordered crystals, without zero-point energy, spin–orbit coupling, a Hubbard U or long-range dispersion forces.", "caveats": ["Spin–orbit coupling, which is left out, may narrow or close this gap. In our tests on 266 insulators with bismuth, pooled over methods from PBE and r²SCAN to hybrids and G₀W₀, it took 0.45 eV off the gap in the median, and up to 1.7."]}, "structure": {"cell": {"a": 7.022}, "sites": [["La", "4a", 0, 0, 0], ["Pd", "4c", 0.25, 0.25, 0.25], ["Bi", "4b", 0.5, 0.5, 0.5]], "relaxed_in": "RPBE", "starting_structure": "a calculated one from the Materials Project", "before_relaxation": {"space_group": "F-43m", "cell": {"a": 6.925}, "sites": [["La", "4a", 0, 0, 0], ["Pd", "4c", 0.25, 0.25, 0.25], ["Bi", "4b", 0.5, 0.5, 0.5]]}}, "values": {"volume_Å3_per_atom": 28.85, "density_g_per_cm3": 8.72, "formation_energy_eV_per_atom": -0.98, "band_gap_eV": 0.14, "least_direct_gap_eV": 0.14, "magnetic_order": "none"}, "notes_on_the_results": {"notes": ["Relaxed LaPdBi: space group F-43m, 3 atoms in the primitive cell, 28.85 Å³ per atom, 8.72 g/cm³", "Neighbours: La has 4 Pd at 3.04 Å and 6 Bi at 3.51 Å. Pd has 4 La at 3.04 Å and 4 Bi at 3.04 Å. Bi has 4 Pd at 3.04 Å and 6 La at 3.51 Å.", "Formation energy: −0.980 eV per atom, from double hcp La (space group P6_3/mmc), fcc Pd (space group Fm-3m, ferromagnetic in RPBE, unlike the real metal) and rhombohedral Bi (space group R-3m).", "Magnetism: no moments survive from a start with parallel spins.", "Band gap (RPBE): 0.14 eV, direct, at Γ. Spin–orbit coupling, which is left out, may narrow or close this gap. In our tests on 266 insulators with bismuth, pooled over methods from PBE and r²SCAN to hybrids and G₀W₀, it took 0.45 eV off the gap in the median, and up to 1.7."]}, "run_times": {"this_calculation": ["RPBE single point, 5 runs (3 atoms): from 3 s (8×8×8 k-mesh) to 16 s (432 k-points) on 4 vCPUs, summing to 49 s.", "RPBE relaxation (3 atoms, 6×6×6 k-mesh, 4 steps): 15 s on 4 vCPUs (Intel Xeon).", "RPBE single point with band energies, 3 runs (3 atoms, 7×7×7 k-mesh): from 3 s (bands at 2 k-points) to 17 s (bands at 68 k-points) on 4 vCPUs, summing to 28 s.", "Together these used 6.1 vCPU-minutes."]}}